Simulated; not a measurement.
{"formula": "K3LaY2Se6", "space_group": "C2/m", "property": "relaxed structure and formation energy", "method": {"name": "r²SCAN+rVV10", "program": "dft"}, "notes": ["A learned potential took the relaxation's first steps, and DFT finished it. No distortion of lower symmetry was looked for, except any that an order of spins or orbitals brings, so the crystal may be unstable against one.", "The hull is built from a list of measured and predicted phases of these elements, in the same method. Most of those were relaxed by a learned potential and then loosely by DFT, which in a few left the potential's cell as it was.", "In our tests the cohesive energies of 22 transition metals missed by 0.4 eV per atom on average, and a compound carries its elements' errors in proportion.", "A label such as K1 counts that element's sites, in the structure's order.", "The formation energy is relative to bcc K, double hcp La, hcp Y (ferromagnetic in r²SCAN+rVV10, unlike the real metal; the moments lower that metal by about 40 meV per Y atom) and trigonal Se.", "Our list of phases has no other structure of this formula, so none was compared.", "The gap in r²SCAN+rVV10 is typically 20 to 30% too narrow, by our tests."], "values": {"formation_energy_eV_per_atom": -2.066, "energy_above_hull_meV_per_atom": 6, "cohesive_energy_eV_per_atom": 4.72, "band_gap_eV": 2.39, "gap_is_direct": false, "least_direct_gap_eV": 2.76, "density_g_per_cm3": 4.24, "volume_Å3_per_atom": 29.65, "magnetic_order": "none", "dimensions_of_bonding": 3, "is_polar": false, "nearest_neighbours_Å": {"Y–Se": 2.89, "La–Se": 3.0, "K–Se": 3.23}, "neighbours": {"K1": "6 Se (2 at 3.23 and 4 at 3.32 Å) [KSe₆ octahedron, angles 79 to 101°]", "K2": "6 Se (2 at 3.24, 2 at 3.31 and 2 at 3.33 Å) [KSe₆ octahedron, angles 79 to 101°]", "La": "6 Se at 3.00 Å [LaSe₆ octahedron, angles 85 to 95°]", "Y": "6 Se at 2.89 Å [YSe₆ octahedron, angles 85 to 93°]", "Se1": "2 Y at 2.89 Å, 1 La at 3.00 Å and 3 K (1 at 3.23 and 2 at 3.31 Å)", "Se2": "2 Y at 2.89 Å, 1 La at 3.00 Å and 3 K (1 at 3.24, 1 at 3.32 and 1 at 3.33 Å)"}, "lowest_mixture_of_other_formulas": [{"formula": "KYSe2", "space_group": "R-3m", "share_of_atoms": 0.667, "formation_energy_eV_per_atom": -2.06, "structure_is_by_analogy": true}, {"formula": "KLaSe2", "space_group": "R-3m", "share_of_atoms": 0.333, "formation_energy_eV_per_atom": -2.097, "structure_is_by_analogy": true}], "energy_above_that_mixture_meV_per_atom": 6}, "structure": {"cell": {"a": 7.375, "b": 12.773, "c": 7.945, "beta": 108.06}, "sites": [["K", "2a", 0, 0, 0], ["K", "4g", 0, 0.3356, 0], ["La", "2d", 0, 0.5, 0.5], ["Y", "4h", 0, 0.167, 0.5], ["Se", "4i", 0.225, 0, 0.7101], ["Se", "8j", 0.2429, 0.3275, 0.7106]], "relaxed_in": "r²SCAN+rVV10", "before_relaxation": {"source": "a calculated one from the Alexandria database", "space_group": "C2/m", "cell": {"a": 7.435, "b": 12.88, "c": 8.081, "beta": 107.89}, "sites": [["K", "2a", 0, 0, 0], ["K", "4g", 0, 0.3348, 0], ["La", "2d", 0, 0.5, 0.5], ["Y", "4h", 0, 0.1669, 0.5], ["Se", "4i", 0.2248, 0, 0.7073], ["Se", "8j", 0.2414, 0.3278, 0.7073]]}}, "notes_on_the_results": {"notes": ["Through its 6 Se, La shares edges with 6 Y. Through its 6 Se, Y shares edges with 3 La and 3 Y. That count leaves out K.", "No moments survive from a start with parallel spins.", "The band gap is indirect, from Γ to the zone-boundary point k = (0, 1, 0). The least direct gap lies at a point near k = (0, 0.85, 0). Here k is in the reciprocal axes of the conventional cell."], "on_the_method": {"known_error": "On compounds with a large volume per atom in our tests, it missed measured formation enthalpies by 0.06 eV per atom and volumes by 1.7% on average. Its competing phases and elements may have used any of our builds. Put on one zero, their energies agreed within 0.13 meV per atom in nine of ten, but about one magnetic run in fifty ended in another state."}}, "run_times": {"relaxation_and_ground_state": ["The learned potential PET-MAD, first guess at the structure, which DFT may not use (12 atoms): 16 s on 4 vCPUs (AMD EPYC).", "r²SCAN+rVV10 single point (12 atoms, 3×3×3 k-mesh, spin-polarised): 22 s on 4 vCPUs (Intel Xeon).", "r²SCAN+rVV10 single point (12 atoms, 5×5×5 k-mesh): 9 s on 16 vCPUs (AMD EPYC).", "r²SCAN+rVV10 relaxation (12 atoms, 3×3×3 k-mesh, 5 steps): 9 s on 16 vCPUs (AMD EPYC).", "r²SCAN+rVV10 single point with band energies, 2 runs (12 atoms, 3×3×3 k-mesh): 7 s (bands at 47 k-points) and 12 s (bands at 69 k-points) on 16 vCPUs (AMD EPYC).", "r²SCAN+rVV10 single point with band energies (12 atoms, 3×3×3 k-mesh, bands at 23 k-points): 24 s on 4 vCPUs (Intel Xeon).", "Together these used 14 vCPU-minutes."]}}